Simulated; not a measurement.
{"material": "amorphous SiO₂/largely crystalline HfO₂ with an oxide layer of 75% Be and 25% In", "family": "dipole layers between amorphous silica and largely crystalline hafnia", "design": {"dopant": "In", "codopant": "Be", "share": 75}, "added_cations_1e14_per_cm2": {"Be": 5.44, "In": 1.81}, "method": "Learned potentials made this structure. NEP89 quenched the two films, and PET-MAD relaxed them, and then, with every mass set to 25 u, melted the middle of the stack at 5000 K, held it at 3200 K for 4.5 ps, cooled it to 1400 K in 9 ps and then to 100 K, and relaxed it. r²SCAN at 500 eV (PAW, Γ point, dipole correction) then relaxed it for up to 12 steps, towards 0.12 eV/Å. Atoms tagged 0 stayed where the potentials put them, and those tagged 2 moved as one body. The undoped stacks' and crystalline oxides' values were calculated beforehand in the DFT code, with the same PAW files. A threshold shift is the vacuum step of a blank, which is the same stack with a layer of HfO₂, less this stack's.", "check_against_measurements": "This method missed its check: for six elements, differences between mean shifts were 0.32 V off, where 0.25 was allowed and predicting no change gives 0.44. That supports a large change's direction, and not its size. The other quantities are unchecked. No measured shift was compared for Be. No measured shift was compared for In.", "limits": "There is no silicon channel, gate metal or fixed charge, and the layer was put at the interface by hand. The potentials have no explicit long-range electrostatics. PET-MAD's energies favour large dipoles more than r²SCAN's do, so it probably exaggerates differences between layers. The slab's free faces can set its gap. The melt's height is fixed by an assumed volume for each oxide, which the added thickness mostly repeats.", "note": "This is one small glass. Its step scatters from glass to glass by 0.6 to 1.2 V, depending on the layer, so only the mean of many is a prediction. A state's shares are as the DFT code divides it among the atoms, and another division would give other shares.", "zero_of_the_shifts": "The blank only adds HfO₂ to HfO₂, which should shift nothing, yet its vacuum step lies 0.26 ± 0.05 V from that of the stack with no layer, for an unknown cause. So the zero of these shifts is unsure by about that much, and those from the blank were mostly more negative than the measured ones.", "threshold_shift_of_all_cells_V": {"mean": 0.143, "standard_error": 0.076, "cells": 128, "mean_from_the_stack_with_no_layer": 0.407}, "r2SCAN": {"vacuum_step_hafnia_less_silica_eV": -1.768, "slab_gap_eV": 3.121, "highest_filled_state_shares": {"O": 0.95, "Si": 0.03, "Hf": 0.01, "Be": 0.02, "In": 0.0}, "lowest_empty_state_shares": {"O": 0.48, "Si": 0.02, "Hf": 0.06, "Be": 0.02, "In": 0.43}, "threshold_shift_V": 0.248, "largest_force_left_eV_per_angstrom": 0.077, "dopants": {"Be": {"effective_coordination_number": 3.07, "oxygen_bond_angstrom": 1.566, "share_of_its_oxygens_on_Si": 0.27, "share_of_its_oxygens_on_Hf": 0.67}, "In": {"effective_coordination_number": 4.35, "oxygen_bond_angstrom": 2.125, "share_of_its_oxygens_on_Si": 0.33, "share_of_its_oxygens_on_Hf": 0.78}}, "Si_O_Si_bridges": 44, "oxygens_on_one_Si": 9, "O_O_bonds": 0}, "structure_from_the_learned_potentials": {"cell_angstrom": [10.5, 10.5, 28.0], "elements": "O Si O Si O O O Si O O Si Si O O Si Si O Si O Si O O O O O O Si O O Si Si O Si O O O O O O O O O Si O Si Si Si Si O O O O O O O O Si Si O O O O Si Si O O Si O O O O Si O O Hf O Hf O O O O O O O Hf Hf O Hf O O O O O O O O O O O Hf O Hf O O O Hf Hf O Hf O Hf O O O O Hf O O O O O Hf Hf Hf O Hf O Hf O O O O O Hf Hf O Hf Hf Hf O Hf O Hf O O O Be O Be O O O Be O In In O Be Be Be O", "tags": "10011010111001110001011000111001110010000001100101111000100010110011111012112111111111122212211122222221211122212221212122211111222121122221112211111111111111111", "positions_angstrom": [[5.867, 2.87, 14.232], [8.084, 5.656, 6.589], [2.458, 1.23, 7.785], [0.566, 1.593, 11.966], [9.536, 4.328, 13.108], [4.621, 7.228, 5.494], [2.645, 3.046, 9.809], [8.967, 0.831, 7.173], [4.159, 6.34, 9.958], [4.329, 10.068, 11.167], [3.024, 3.373, 11.371], [7.81, 8.662, 6.791], [7.625, 8.585, 8.424], [8.203, 7.073, 10.412], [3.201, 6.5, 11.279], [5.681, 10.439, 10.337], [8.011, 5.58, 8.218], [2.859, 3.557, 5.756], [8.404, 7.239, 6.262], [7.984, 8.624, 10.001], [5.014, 1.647, 7.232], [7.218, 8.4, 14.895], [9.733, 2.368, 11.44], [6.356, 9.006, 6.159], [0.539, 3.223, 7.954], [4.599, 8.04, 7.958], [5.823, 3.624, 12.716], [7.286, 3.346, 12.046], [6.426, 2.068, 16.832], [5.016, 5.669, 5.908], [3.93, 6.607, 8.384], [6.836, 9.407, 10.84], [1.245, 7.395, 9.214], [4.25, 7.546, 12.215], [9.648, 1.973, 6.225], [4.716, 5.544, 7.486], [0.868, 0.542, 10.724], [10.43, 6.488, 8.942], [6.643, 5.344, 5.824], [5.637, 10.237, 8.747], [2.336, 6.854, 8.142], [2.965, 3.714, 7.368], [6.07, 1.26, 8.379], [2.891, 4.967, 11.681], [4.259, 9.245, 12.578], [10.417, 3.417, 6.435], [4.815, 8.59, 6.428], [6.396, 9.831, 14.678], [9.85, 0.458, 8.468], [9.348, 9.375, 10.441], [10.298, 3.106, 16.862], [1.888, 2.553, 12.173], [1.843, 7.245, 10.759], [3.967, 4.629, 5.161], [7.546, 1.38, 7.732], [0.984, 8.976, 9.033], [6.996, 2.245, 15.254], [3.644, 0.997, 6.643], [3.87, 9.921, 6.213], [9.304, 4.615, 6.204], [4.525, 2.977, 11.915], [1.226, 3.705, 5.452], [8.951, 5.932, 9.506], [8.873, 3.699, 11.786], [8.76, 9.914, 6.386], [3.258, 1.998, 5.396], [0.043, 10.14, 9.665], [5.578, 5.195, 12.831], [6.031, 1.576, 10.033], [9.059, 4.658, 10.477], [6.289, 7.256, 17.046], [2.073, 2.758, 8.32], [3.232, 2.064, 16.853], [3.184, 9.077, 21.017], [9.872, 4.79, 14.995], [2.307, 6.686, 13.524], [1.432, 7.963, 21.302], [4.96, 7.672, 19.253], [8.791, 10.458, 19.018], [3.588, 7.342, 17.137], [9.767, 9.194, 14.231], [8.174, 2.502, 19.1], [4.987, 10.5, 18.94], [4.887, 6.811, 14.78], [3.093, 1.006, 18.742], [3.159, 6.257, 18.725], [1.344, 4.786, 15.397], [10.183, 0.05, 22.405], [8.431, 4.148, 22.831], [4.93, 4.147, 22.839], [1.327, 5.293, 18.389], [8.434, 1.342, 22.78], [1.435, 9.402, 22.829], [5.126, 9.922, 15.71], [8.253, 7.721, 19.19], [1.065, 10.428, 15.745], [10.182, 9.078, 21.016], [8.431, 9.4, 22.831], [4.932, 6.59, 22.782], [3.184, 5.297, 22.407], [10.179, 1.3, 20.821], [3.184, 0.047, 22.408], [1.429, 6.592, 22.774], [7.015, 9.648, 17.654], [1.428, 1.343, 22.778], [8.518, 3.788, 17.622], [10.003, 6.581, 18.569], [9.448, 6.701, 14.441], [6.683, 0.048, 22.408], [3.185, 3.828, 21.016], [8.431, 2.712, 21.305], [9.791, 8.421, 17.5], [6.678, 3.829, 21.018], [3.184, 1.301, 20.825], [4.933, 9.398, 22.835], [1.627, 3.593, 17.285], [6.677, 6.551, 20.826], [1.446, 7.732, 19.055], [6.68, 9.079, 21.015], [1.827, 2.647, 19.07], [10.182, 6.55, 20.821], [8.431, 7.963, 21.305], [6.681, 5.297, 22.409], [2.876, 6.302, 15.453], [4.858, 5.117, 18.98], [1.164, 9.089, 17.387], [8.224, 3.3, 15.434], [4.976, 3.599, 17.558], [1.435, 4.15, 22.831], [3.184, 6.551, 20.824], [4.936, 1.341, 22.784], [1.102, 0.096, 18.823], [8.434, 6.589, 22.775], [6.651, 6.219, 18.739], [5.054, 8.924, 17.65], [10.183, 3.826, 21.016], [4.932, 7.961, 21.306], [1.434, 2.712, 21.304], [10.183, 5.298, 22.404], [8.484, 5.211, 19.1], [6.909, 0.861, 18.742], [4.858, 2.444, 19.13], [4.931, 2.71, 21.308], [6.681, 1.303, 20.824], [3.136, 9.888, 17.383], [3.058, 9.677, 13.561], [5.022, 6.48, 13.289], [6.668, 4.628, 17.318], [8.757, 8.084, 14.629], [0.342, 0.944, 13.388], [3.435, 4.76, 16.883], [5.691, 9.613, 13.242], [6.157, 7.28, 15.545], [7.295, 0.69, 14.764], [0.721, 7.815, 13.882], [3.107, 0.232, 15.395], [9.42, 5.577, 16.867], [0.104, 10.497, 14.498], [8.451, 9.076, 18.251], [10.198, 0.402, 19.474], [1.468, 7.658, 15.893]]}, "structure_after_r2SCAN": {"cell_angstrom": [10.5, 10.5, 28.0], "elements": "O Si O Si O O O Si O O Si Si O O Si Si O Si O Si O O O O O O Si O O Si Si O Si O O O O O O O O O Si O Si Si Si Si O O O O O O O O Si Si O O O O Si Si O O Si O O O O Si O O Hf O Hf O O O O O O O Hf Hf O Hf O O O O O O O O O O O Hf O Hf O O O Hf Hf O Hf O Hf O O O O Hf O O O O O Hf Hf Hf O Hf O Hf O O O O O Hf Hf O Hf Hf Hf O Hf O Hf O O O Be O Be O O O Be O In In O Be Be Be O", "tags": "10011010111001110001011000111001110010000001100101111000100010110011111012112111111111122212211122222221211122212221212122211111222121122221112211111111111111111", "positions_angstrom": [[5.8, 2.835, 14.096], [8.084, 5.656, 6.589], [2.458, 1.23, 7.785], [0.523, 1.578, 11.89], [9.56, 4.204, 12.965], [4.621, 7.228, 5.494], [2.626, 2.989, 9.799], [8.967, 0.831, 7.173], [4.033, 6.335, 9.975], [4.307, 10.101, 11.086], [2.988, 3.328, 11.344], [7.81, 8.662, 6.791], [7.625, 8.585, 8.424], [8.211, 7.068, 10.414], [3.076, 6.489, 11.368], [5.694, 10.455, 10.325], [8.011, 5.58, 8.218], [2.859, 3.557, 5.756], [8.404, 7.239, 6.262], [7.985, 8.619, 9.997], [5.014, 1.647, 7.232], [7.194, 8.356, 14.729], [9.705, 2.305, 11.26], [6.356, 9.006, 6.159], [0.539, 3.223, 7.954], [4.599, 8.04, 7.958], [5.806, 3.595, 12.586], [7.274, 3.287, 11.944], [6.343, 2.002, 16.64], [5.016, 5.669, 5.908], [3.93, 6.607, 8.384], [6.843, 9.418, 10.826], [1.242, 7.396, 9.197], [4.317, 7.571, 12.098], [9.648, 1.973, 6.225], [4.716, 5.544, 7.486], [0.892, 0.499, 10.708], [10.43, 6.488, 8.942], [6.643, 5.344, 5.824], [5.637, 10.237, 8.747], [2.336, 6.854, 8.142], [2.965, 3.714, 7.368], [6.07, 1.26, 8.379], [2.837, 4.899, 11.628], [4.246, 9.233, 12.461], [10.417, 3.417, 6.435], [4.815, 8.59, 6.428], [6.374, 9.797, 14.543], [9.85, 0.458, 8.468], [9.351, 9.365, 10.434], [10.237, 3.156, 16.559], [1.852, 2.511, 12.154], [1.744, 7.249, 10.765], [3.967, 4.629, 5.161], [7.546, 1.38, 7.732], [0.984, 8.976, 9.033], [6.938, 2.194, 15.081], [3.644, 0.997, 6.643], [3.87, 9.921, 6.213], [9.304, 4.615, 6.204], [4.494, 2.933, 11.848], [1.226, 3.705, 5.452], [8.956, 5.942, 9.488], [8.851, 3.623, 11.649], [8.76, 9.914, 6.386], [3.258, 1.998, 5.396], [0.042, 10.128, 9.65], [5.609, 5.174, 12.677], [6.05, 1.586, 10.026], [9.058, 4.637, 10.406], [6.184, 7.196, 16.839], [2.073, 2.758, 8.32], [3.16, 2.026, 16.6], [3.071, 9.003, 20.766], [9.842, 4.726, 14.815], [2.353, 6.686, 13.164], [1.319, 7.888, 21.051], [4.832, 7.601, 19.008], [8.696, 10.385, 18.78], [3.472, 7.308, 16.89], [9.729, 9.125, 13.971], [8.094, 2.433, 18.855], [4.892, 10.443, 18.712], [4.873, 6.777, 14.582], [2.987, 0.941, 18.5], [3.066, 6.206, 18.48], [1.321, 4.805, 15.143], [10.07, -0.024, 22.154], [8.318, 4.073, 22.58], [4.817, 4.072, 22.587], [1.232, 5.233, 18.146], [8.321, 1.267, 22.529], [1.321, 9.327, 22.578], [5.069, 9.884, 15.527], [8.148, 7.668, 18.935], [0.969, 10.403, 15.565], [10.069, 9.003, 20.764], [8.318, 9.325, 22.58], [4.819, 6.516, 22.53], [3.071, 5.223, 22.156], [10.066, 1.226, 20.569], [3.071, -0.028, 22.156], [1.316, 6.517, 22.523], [6.924, 9.59, 17.408], [1.315, 1.268, 22.526], [8.441, 3.745, 17.403], [9.908, 6.533, 18.331], [9.409, 6.635, 14.194], [6.569, -0.026, 22.156], [3.072, 3.753, 20.765], [8.318, 2.637, 21.054], [9.708, 8.364, 17.242], [6.565, 3.754, 20.766], [3.071, 1.226, 20.574], [4.82, 9.324, 22.583], [1.571, 3.563, 17.029], [6.564, 6.477, 20.574], [1.351, 7.661, 18.801], [6.567, 9.005, 20.764], [1.72, 2.586, 18.797], [10.069, 6.475, 20.57], [8.318, 7.888, 21.054], [6.568, 5.222, 22.158], [2.862, 6.282, 15.192], [4.757, 5.05, 18.745], [1.086, 9.018, 17.107], [8.139, 3.264, 15.25], [4.886, 3.547, 17.329], [1.322, 4.075, 22.58], [3.07, 6.476, 20.572], [4.823, 1.267, 22.532], [1.002, 0.015, 18.578], [8.32, 6.514, 22.524], [6.557, 6.148, 18.506], [4.957, 8.882, 17.424], [10.07, 3.751, 20.765], [4.819, 7.886, 21.055], [1.321, 2.637, 21.052], [10.07, 5.223, 22.153], [8.399, 5.149, 18.882], [6.819, 0.795, 18.502], [4.741, 2.386, 18.889], [4.818, 2.636, 21.056], [6.568, 1.228, 20.572], [3.05, 9.841, 17.145], [3.01, 9.633, 13.417], [5.095, 6.491, 13.092], [6.588, 4.562, 17.104], [8.73, 8.026, 14.416], [0.206, 0.984, 13.314], [3.362, 4.734, 16.644], [5.672, 9.631, 13.111], [6.133, 7.242, 15.346], [7.281, 0.651, 14.613], [0.655, 7.721, 13.528], [3.013, 0.263, 15.177], [9.307, 5.566, 16.648], [0.007, 10.431, 14.326], [8.357, 9.014, 18.002], [10.101, 0.327, 19.227], [1.446, 7.653, 15.518]]}, "run_times": ["melt and quench of 2 cells with the learned potential PET-MAD, 64 runs (161 atoms): 4,097 to 6,039 s each on 4 vCPUs (AMD EPYC).", "r²SCAN relaxation, 128 runs (161 atoms): 120 to 942 s each on 16 vCPUs (AMD EPYC, Intel Xeon).", "HSE06 single point, 4 runs (161 atoms): 430 to 622 s each on 16 vCPUs (AMD EPYC)."]}